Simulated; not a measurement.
{"step": "Ru(CO)3* → Ru(CO)2* + CO*", "face": "RuAl(110)", "about": "Part of a network of reactions for the thermal atomic layer deposition of RuAl on itself. The slab was cut from the crystal at rev-vdW-DF2's lattice (a = 2.993 Å), and is 6.3 Å thick, with its lowest 50% of atoms held and Al and Ru outermost. In rev-vdW-DF2 its surface energy is 42% above that of the lowest face that was tried, (100), at chemical potentials midway between those of the film's equilibria with its two neighbouring solids. In rev-vdW-DF2's tests of this slab with Cl, CO and an adatom, a finer k-mesh than the energies' moved an energy of adsorption by up to 0.007 eV (0.4%), a wider cell (where the site was the same) by 0.01 eV (0.6%), and more held layers by 0.05 eV (2.7%), where the percentages are of those energies' mean size. The clean slab has no moment in rev-vdW-DF2, but r²SCAN+rVV10 has a magnetic state that is 1 meV an atom lower, which isn't used.", "method": "Plane-wave PAW DFT in our DFT code. rev-vdW-DF2 made the structures and vibrations, from starts that learned potentials proposed, and r²SCAN+rVV10, optB88-vdW and RPBE are single points on those structures. optB88-vdW is close kin to rev-vdW-DF2, so their agreement shows little, and RPBE has no dispersion, so it binds large fragments too weakly. A star marks what is adsorbed. Each fragment is alone in its cell on a clean face, where a film that grows is crowded and rough. Energies are electronic, with no zero-point energy unless they say so. The slab is Al32Ru32, with its lowest 32 atoms held, in a cell of 1.01 nm² by 22.5 Å, with a dipole correction. Its k-mesh is 2×2 shifted for structures and 3×3 for energies, which are extrapolated from a Gaussian smearing of 0.2 eV. Each energy had a search for lower electronic states. rev-vdW-DF2's also tested for a magnet, and the other methods have spin only where it found one. Wavenumbers are with the slab held still, so by the reduced mass the stretch of a bond to one of its atoms is too low, by up to about half where that atom is much the lighter. Reactants and products are each at their lowest found, and apart, from runs that aren't among those timed here. Atoms count as bonded within 1.22 times the sum of their covalent radii plus 0.1 Å, and hollows of different stacking aren't told apart.", "search": "The learned potential PET-MAD began 18 scans and 40 guesses with the bonds half made, and refined the lowest, which it also tried at 24 other places. Another learned potential climbed from 32 copies of the lowest tops. DFT tried 3 of the lowest paths, and a lower one may exist. Moves between sites and conformers are taken to be faster than the step. One calculator jumped between all these structures, which is the likely cause of any warning on its trajectory's energy.", "known_errors": ["Against 15 barriers of small molecules on Ru, Rh, Ir and NiAl, derived from measurements (three are those of functionals that match molecular beams, one of them RPBE), the mean absolute error was 0.41 eV (46% of the mean size) in rev-vdW-DF2, 0.50 (55%) in r²SCAN+rVV10, 0.35 (39%) in optB88-vdW and 0.16 (18%) in RPBE. On average rev-vdW-DF2 put the 7 from the gas 0.56 eV (77%) too low, the 5 splittings on the surface 0.29 eV (31%) too low and the 3 recombinations 0.28 eV (22%) too high. In rev-vdW-DF2, 29 differences between them of over 0.2 eV (0.87 on average) were 58% off, and 86% had the right sign. So rev-vdW-DF2 missed our pass mark (0.2 eV and 25%, with differences under 50% off and 85% right in sign). RPBE met it. Trends between faces are barely tested. No measured case had a halogen, a precursor or a large ligand, or was on Mo or a silicide.", "In all 26 whole reactions that were checked against tabulated enthalpies (of metal halides, carbonyls and RuO₄), all four methods put the way from the gaseous precursor to the film too far uphill, by a mean 1.6 to 1.9 eV a molecule (47% to 57% of the mean size). Their spread doesn't show this error, and how it's shared among the steps is unknown.", "A random 162 steps were searched again on PET-MAD alone, about three times as hard and from another seed. In rev-vdW-DF2 its top was over 0.1 eV lower (about 14% of a typical barrier) in 24, and that much higher in 11. Only 10 of the lower ones were converged saddles that lead to the products, and those were at most 0.5 eV lower.", "As a test of the program alone, VASP made r²SCAN+rVV10 single points on the same structures for 1099 steps of smaller fragments without spin. Its barriers differed from our DFT code's by a mean 0.004 eV (0.6% of their mean size), and by at most 0.03."], "outcome": "The top is a saddle that was converged on DFT's forces, with a negative curvature along its mode. DFT relaxations from its two sides gave the structures before and after it. Those could stop at 0.05 eV/Å, so either may be a shelf and no true minimum.", "top_above_the_reactants_eV": {"rev-vdW-DF2": 0.09, "r²SCAN+rVV10": 0.09, "optB88-vdW": 0.06, "RPBE": 0.07, "range": "0.03 eV, of values near zero (0.03 eV without RPBE)"}, "reaction_energy_eV": {"rev-vdW-DF2": -0.23, "r²SCAN+rVV10": -0.16, "optB88-vdW": -0.3, "RPBE": -0.45, "range": "0.29 eV, 102% of their mean size (0.14 eV without RPBE)", "signs": "agree"}, "rates": {"about": "By transition-state theory, at kT/h over the highest in free energy of the top and the two sides, with no tunnelling, diffusion or count of equivalent paths. Where two fragments meet, a constant is per site, and is to be multiplied by both coverages. The adsorbate's atoms vibrate harmonically on a rigid slab, with imaginary modes and those under 50 cm⁻¹ raised to that, which understates the entropy of what is loosely bound.", "°C": [200, 300, 400], "forward": {"rev-vdW-DF2_zero_point_change_to_the_top_eV": -0.01, "rev-vdW-DF2_prefactor_over_the_top_at_300_°C_per_s": "5.6e+12", "log10_rate_constant_per_s": {"rev-vdW-DF2": [11.9, 12.0, 12.1], "r²SCAN+rVV10": [11.8, 12.0, 12.1], "optB88-vdW": [12.2, 12.3, 12.4], "RPBE": [12.0, 12.1, 12.2], "range": [0.4, 0.3, 0.3], "range_without_RPBE": [0.4, 0.3, 0.3]}}, "backward": {"rev-vdW-DF2_zero_point_change_to_the_top_eV": -0.03, "rev-vdW-DF2_prefactor_over_the_top_at_300_°C_per_s": "1.4e+12", "log10_rate_constant_per_s": {"rev-vdW-DF2": [9.1, 9.6, 10.0], "r²SCAN+rVV10": [9.8, 10.2, 10.5], "optB88-vdW": [8.7, 9.3, 9.7], "RPBE": [6.9, 7.8, 8.5], "range": [2.9, 2.4, 2.0], "range_without_RPBE": [1.1, 0.9, 0.8]}}}, "in_rev-vdW-DF2": {"apart": {"Ru(CO)3*": "Ru to 2 Al and 2 Ru; C to 1 Al and 2 Ru (×3); O to 1 Ru", "Ru(CO)2*": "Ru to 2 Al and 2 Ru; C to 1 Al and 2 Ru (×2); O to 1 Ru", "CO*": "C to 1 Ru"}, "along_the_path": {"before": {"eV_against_the_top_on_the_structures_mesh": -0.1, "parting_Ru1–C6_Å": 2.13, "bonded": "Ru to 2 Al and 2 Ru; C to 1 Al and 2 Ru (×3); O to 1 Ru"}, "top": {"eV_against_the_top_on_the_structures_mesh": 0.0, "parting_Ru1–C6_Å": 2.35, "bonded": "Ru to 2 Al and 2 Ru; C to 1 Al and 2 Ru (×2); O to 1 Ru; C to 1 Al and 1 Ru"}, "after": {"eV_against_the_top_on_the_structures_mesh": -0.3, "parting_Ru1–C6_Å": 3.62, "bonded": "Ru to 2 Al and 2 Ru; C to 1 Al and 2 Ru (×2); O to 1 Ru; C to 1 Ru"}}, "at_the_top": {"bonds_to_the_slab_Å": {"Ru1–Al(s)": [2.42, 2.57], "Ru1–Ru(s)": [2.74, 2.86], "C2–Ru(s)": [2.04, 2.43], "C2–Al(s)": [2.32], "O3–Ru(s)": [2.26], "C4–Ru(s)": [1.98, 2.04], "C4–Al(s)": [2.43], "C6–Ru(s)": [1.94], "C6–Al(s)": [2.5]}, "own_bonds_Å": {"Ru1–C2": 1.96, "C2–O3": 1.24, "Ru1–C4": 2.42, "Ru1–O5": 2.17, "C4–O5": 1.25, "Ru1–C6": 2.35, "Ru1–O7": 2.37, "C6–O7": 1.2}, "bader_charge_e": -2.04, "bader_charges_e": {"Ru1": -0.06, "C2": 0.31, "O3": -1.07, "C4": 0.34, "O5": -1.07, "C6": 0.6, "O7": -1.09}, "work_function_eV": {"clean": 4.91, "with_it": 5.49}, "d_band_centre_of_the_bonded_atoms_when_clean_eV": -0.83, "largest_move_of_a_slab_atom_Å": 0.18, "wavenumbers_cm-1": "191i 84 109 135 165 181 200 215 255 283 352 356 367 382 397 421 434 541 1449 1467 1670", "structure_Å": "Ru1 0.00 0.00 1.86; C2 1.91 0.34 1.60; O3 2.84 0.92 2.18; C4 -2.38 0.01 1.40; O5 -2.04 -0.09 2.59; C6 0.18 -2.34 1.74; O7 0.28 -2.10 2.91; Al(s) 0.80 1.54 -0.04; Al(s) -0.85 -1.06 -0.15; Ru(s) 1.81 -0.97 0.05; Ru(s) -1.73 1.44 0.09; Ru(s) 3.45 1.45 0.07; Ru(s) -3.46 -0.97 0.06; Ru(s) 0.13 -3.40 0.12"}}, "run_times": ["a search for a fragment's poses with the learned potential PET-MAD (71 atoms): 616 s on 16 vCPUs (Intel Xeon).", "a search for a step's saddles with the learned potential PET-MAD (71 atoms): 544 s on 16 vCPUs (Intel Xeon).", "rev-vdW-DF2 search for a saddle and its ends in our DFT code, with the learned potential PET-MAD choosing the steps, 2 runs (71 atoms): 325 to 554 s each on 16 vCPUs (AMD EPYC).", "rev-vdW-DF2 relaxation of a slab in our DFT code (64 atoms): 22 s on 16 vCPUs (AMD EPYC).", "rev-vdW-DF2 single point on a slab in our DFT code, with a search for lower electronic states, 3 runs (64 to 71 atoms): 40 to 566 s each on 16 vCPUs (AMD EPYC, Intel Xeon).", "r²SCAN+rVV10 single point on a slab in our DFT code, with a search for lower electronic states, 2 runs (64 to 71 atoms): 60 to 270 s each on 16 vCPUs (AMD EPYC, Intel Xeon).", "optB88-vdW single point on a slab in our DFT code, with a search for lower electronic states, 2 runs (64 to 71 atoms): 61 to 106 s each on 16 vCPUs (Intel Xeon).", "RPBE single point on a slab in our DFT code, with a search for lower electronic states, 2 runs (64 to 71 atoms): 20 to 22 s each on 16 vCPUs (AMD EPYC, Intel Xeon).", "searches for saddles and their ends with a learned potential, and not DFT (71 atoms): 31 s on one shared H100.", "rev-vdW-DF2 force constants of an adsorbate by finite differences in our DFT code, 2 runs (71 atoms): 143 to 676 s each on 16 vCPUs (AMD EPYC, Intel Xeon)."]}